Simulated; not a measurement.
{"reaction": "In(iPr)Cl2 → InHCl2 + propene", "what": "β-Hydride elimination from iPr in dichloro(isopropyl)indium, in the gas", "ligands": {"iPr": "isopropyl"}, "about": "Each species is calculated as one uncharged molecule in vacuum, in its lowest form found, whatever its form in a real solid, liquid or vapour. Molecules are chosen to fill series, and some have never been made.", "series": ["β-Hydride elimination from iPr in M(iPr)Cl2, in the gas", "β-Hydride elimination from X in InCl2X, in the gas", "β-Hydride elimination from iPr in In(iPr)Z2, in the gas"], "method": {"program": "The DFT code, in Gaussian basis sets, with all electrons and scalar relativity (X2C).", "structures": "Shapes, conformers and spins were searched with the learned potential OrbMol-v2. The lowest few of each spin were then relaxed in PBE0-D3(BJ), which also gave the harmonic vibrations. That used x2c-TZVPPall on C and H, and the energies' basis on other atoms.", "energies": "Single points on those structures, each with a search for lower electronic states, in x2c-TZVPPall (quadruple zeta from K on) with added diffuse functions, and with no counterpoise correction. Open shells are unrestricted, and so is a singlet where that lowers it. Each species has the spin that is lowest in ωB97M-V, which is the main method. ωB97M(2) is a double hybrid.", "CCSD(T)": "On restricted Hartree–Fock orbitals, in x2c-TZVPPall, plus MP2's change on going to x2c-QZVPPall with added diffuse functions. Hf to Hg instead have cc-pwCVTZ-PP and cc-pwCVQZ-PP, with core potentials. The valence is correlated, with any shells just under it, and the rest is frozen. It isn't extrapolated to a complete basis.", "thermal_terms": "An ideal gas at 1 bar, of rigid rotors with PBE0-D3(BJ)'s unscaled harmonic vibrations. The entropy of modes under about 100 cm⁻¹ is damped by Grimme's formula. Only one conformer counts, so entropies and free energies of floppy molecules are rough. All the methods share these terms, and the spin–orbit shift.", "charges_and_bond_orders": "Intrinsic charges and spin populations come from the DFT code's own form of intrinsic atomic orbitals, and bond orders are Wiberg–Mayer indices in similar orbitals.", "spin_orbit_coupling": "Its shift is that of self-consistent two-component PBE0, in a triple-zeta basis with spin–orbit core potentials on heavy atoms. A light degenerate radical has its first-order lowering instead, and a free F, Cl or Br atom has its hydride's shift plus that lowering (an atom's from the DFT code's built-in PBE atom)."}, "check_against_measurements": "This kind of step is unchecked, as the check had no such case. On 16 measured enthalpies of reductive elimination (of H2, CH4, SiH4 or a halogen, mostly from groups 13 and 14), ωB97M-V is off by a mean of 11 kJ/mol (3.7%), and passes the marks that were set beforehand.", "check_of_the_search": "Of 139 random reactions that were searched again, with 2.5 times the effort and other random starts, 0 of 263 species and 2 of 32 saddles came out over 4 kJ/mol lower. The largest fall in a barrier was 41 kJ/mol (13%). The reaction enthalpies moved by a mean of 0.1 kJ/mol (0.04%). That leaves out 1 whose repeat hadn't ended.", "products_less_reactants": {"enthalpy_at_298_K_kJ_per_mol": {"ωB97M-V": 95.2, "PBE0-D3(BJ)": 109.2, "r²SCAN-D4": 101.8, "ωB97M(2)": 100.3, "CCSD(T)": 99.8}, "agreement": "The 5 values agree on its sign. They span 14 kJ/mol, or 15% of ωB97M-V's.", "its_parts_kJ_per_mol": {"ωB97M-V electronic energy": 113.7, "spin–orbit shift": 0.0, "PBE0-D3(BJ) zero-point energy": -18.9, "heating to 298 K": 0.4}, "PBE0-D3(BJ)_entropy_at_298_K_J_per_mol_K": 160, "ωB97M-V_Gibbs_energy_at_1_bar_kJ_per_mol": {"298 K": 47, "500 K": 12, "700 K": -23}, "D3(BJ)_dispersion's_part_of_PBE0's_value_kJ_per_mol": 11.2}, "barrier": {"path": "One step, in the reactant's spin, in which a hydrogen moves from the ligand's β carbon to the centre, through a four-membered ring. No other mechanism was searched, and one may be faster.", "search": "It's the lowest found in 16 tries with the learned potential OrbMol-v2, refined in PBE0-D3(BJ). Only the potential's own saddle, which lies close by, was followed downhill to both sides.", "check_against_measurements": "This reaction counts as unchecked, as the check had too few cases like it. A check on 9 measured activation energies (of β-hydride elimination from alkyls of B, Al and Ga, and of the decay of SiH4, Si2H6 and GeH4) missed its marks, as only 5 gave a saddle in PBE0. With ωB97M-V added for such saddles, 9 of the same cases give one, and ωB97M-V is off by a mean of 10 kJ/mol (6.3%), and most on Si2H6, whose saddle lies under its products. Its changes between like molecules are 83% off, and too few are clear for a verdict.", "from_the_separate_reactants_to_the_saddle_without_tunnelling": {"enthalpy_at_298_K_kJ_per_mol": {"ωB97M-V": 203.9, "PBE0-D3(BJ)": 203.6, "r²SCAN-D4": 196.2, "ωB97M(2)": 206.4, "CCSD(T)": 208.3}, "agreement": "The 5 values agree on its sign. They span 12 kJ/mol, or 6% of ωB97M-V's.", "its_parts_kJ_per_mol": {"ωB97M-V electronic energy": 220.2, "spin–orbit shift": 0.0, "PBE0-D3(BJ) zero-point energy": -14.8, "heating to 298 K": -1.4}, "PBE0-D3(BJ)_entropy_at_298_K_J_per_mol_K": -9, "ωB97M-V_Gibbs_energy_at_1_bar_kJ_per_mol": {"298 K": 206, "500 K": 208, "700 K": 208}, "D3(BJ)_dispersion's_part_of_PBE0's_value_kJ_per_mol": -1.7}, "saddle_in_PBE0-D3(BJ)": {"imaginary_wavenumber_cm⁻¹": 1033, "breaking": [{"bond": "C–H", "length_Å": 1.67, "order": 0.35}, {"bond": "In–C", "length_Å": 2.286, "order": 0.48}], "forming": [{"bond": "In–H", "length_Å": 1.865, "order": 0.46}], "moving_hydrogen's_intrinsic_charge_e": -0.12, "centre's_intrinsic_charge_e": 0.91, "atoms_Å": "In 0.000 0.000 0.000; C -1.794 -1.678 -2.044; C -0.465 -1.793 -1.340; C -0.393 -2.387 -0.049; H -2.103 -2.637 -2.473; H -2.584 -1.349 -1.365; H -1.754 -0.952 -2.856; H 0.418 -1.925 -1.957; H -0.206 -1.362 1.256; H -1.299 -2.737 0.434; H 0.510 -2.901 0.259; Cl -1.818 1.432 0.098; Cl 2.221 0.654 -0.082"}}, "rates": {"method": "Transition-state theory for this one path, with no tunnelling or recrossing. It's capped where the step or its reverse would outrun the collisions of hard spheres 5 Å across. It's the forward rate alone, in the high-pressure limit, so a small molecule at a reactor's pressure can be far slower, and a surface far faster. The rates aren't checked against measurements, and an error of 10 kJ/mol changes one 8-fold at 300 °C. The methods share their entropies, whose error can be tenfold too, and isn't in the spread.", "200 °C": {"log10_of_the_rate_per_s": {"ωB97M-V": -9.9, "PBE0-D3(BJ)": -9.9, "r²SCAN-D4": -9.1, "ωB97M(2)": -10.2, "CCSD(T)": -10.4}, "spread_across_methods_in_powers_of_ten": 1.3, "in_ωB97M-V": {"set_by": "the saddle", "ΔH_kJ_per_mol": 204, "log10_of_the_prefactor_of_exp(−ΔH/RT)_per_s": 12.6}}, "300 °C": {"log10_of_the_rate_per_s": {"ωB97M-V": -5.9, "PBE0-D3(BJ)": -5.8, "r²SCAN-D4": -5.2, "ωB97M(2)": -6.1, "CCSD(T)": -6.3}, "spread_across_methods_in_powers_of_ten": 1.1, "in_ωB97M-V": {"set_by": "the saddle", "ΔH_kJ_per_mol": 204, "log10_of_the_prefactor_of_exp(−ΔH/RT)_per_s": 12.7}}, "400 °C": {"log10_of_the_rate_per_s": {"ωB97M-V": -3.0, "PBE0-D3(BJ)": -3.0, "r²SCAN-D4": -2.4, "ωB97M(2)": -3.2, "CCSD(T)": -3.4}, "spread_across_methods_in_powers_of_ten": 0.9, "in_ωB97M-V": {"set_by": "the saddle", "ΔH_kJ_per_mol": 204, "log10_of_the_prefactor_of_exp(−ΔH/RT)_per_s": 12.8}}}, "species": [{"species": "In(iPr)Cl2", "name": "dichloro(isopropyl)indium", "formula": "C3H7Cl2In", "spin": "singlet", "starts_relaxed": {"by the learned potential": 24, "by DFT, until clearly higher": 2}, "in_PBE0-D3(BJ)": {"bonds_to_the_centre": [{"ligand": "iPr", "count": 1, "distances_Å": {"In–C": 2.164}, "bond_order": 0.82, "relaxed_force_constant_N_per_m": 173, "ligand's_intrinsic_charge_e": -0.17}, {"ligand": "Cl", "count": 2, "distances_Å": {"In–Cl": 2.333}, "bond_order": 0.89, "relaxed_force_constant_N_per_m": 194, "ligand's_intrinsic_charge_e": -0.39}], "angles_degrees": {"C–In–Cl": [124], "Cl–In–Cl": [112]}, "centre's_charge_e": {"intrinsic": 0.95, "Bader": 1.41}, "dipole_moment_D": 4.34, "highest_filled_level_eV": -7.85, "orbital_gap_eV": 6.16, "zero_point_energy_kJ_per_mol": 249.6, "entropy_at_298_K_J_per_mol_K": 416, "strongest_harmonic_infrared_bands_[cm⁻¹,km/mol]": [[347, 47], [358, 79], [1217, 35], [3028, 67], [3096, 32]], "atoms_Å": "In 0.000 0.000 0.000; C -1.809 -1.914 -1.549; C -0.656 -1.984 -0.561; C -0.979 -2.813 0.672; H -2.076 -2.924 -1.880; H -2.703 -1.478 -1.097; H -1.567 -1.326 -2.435; H 0.223 -2.404 -1.059; H -1.841 -2.416 1.212; H -1.229 -3.838 0.376; H -0.143 -2.863 1.372; Cl -0.363 1.915 -1.282; Cl 1.137 0.494 1.977"}}, {"species": "InHCl2", "name": "dichlorohydridoindium", "formula": "HCl2In", "spin": "singlet", "starts_relaxed": {"by the learned potential": 16, "by DFT, until clearly higher": 3}, "in_PBE0-D3(BJ)": {"bonds_to_the_centre": [{"ligand": "H", "count": 1, "distances_Å": {"In–H": 1.695}, "bond_order": 0.89, "relaxed_force_constant_N_per_m": 211, "ligand's_intrinsic_charge_e": -0.16}, {"ligand": "Cl", "count": 2, "distances_Å": {"In–Cl": 2.314}, "bond_order": 0.92, "relaxed_force_constant_N_per_m": 215, "ligand's_intrinsic_charge_e": -0.38}], "angles_degrees": {"Cl–In–Cl": [112], "Cl–In–H": [124]}, "centre's_charge_e": {"intrinsic": 0.91, "Bader": 1.44}, "dipole_moment_D": 2.55, "highest_filled_level_eV": -8.94, "orbital_gap_eV": 6.95, "zero_point_energy_kJ_per_mol": 21.4, "entropy_at_298_K_J_per_mol_K": 312, "strongest_harmonic_infrared_bands_[cm⁻¹,km/mol]": [[360, 161], [378, 42], [465, 40], [1901, 87]], "atoms_Å": "In 0.000 0.000 0.000; H -1.133 -0.720 -1.036; Cl 2.252 -0.532 0.026; Cl -0.516 1.632 1.557"}}, {"species": "propene", "name": "propene", "formula": "C3H6", "smiles": "C=CC", "spin": "singlet"}], "run_times": ["search over shapes, conformers and spins, with the learned potential OrbMol-v2, 3 runs (4 to 13 atoms): 15 to 60 s each on 4 vCPUs (AMD EPYC).", "PBE0-D3(BJ) relaxations and vibrations, in the DFT code (13 atoms): 176 s on 8 vCPUs (AMD EPYC).", "single points in four functionals, with PBE0's charges and bond orders, in the DFT code, 2 runs (13 atoms): 108 to 112 s each on 8 vCPUs (AMD EPYC).", "PBE0-D3(BJ) relaxations and vibrations, in the DFT code, 2 runs (4 to 9 atoms): 12 to 104 s each on 4 vCPUs (AMD EPYC).", "single points in four functionals, with PBE0's charges and bond orders, in the DFT code, 2 runs (4 to 9 atoms): 27 to 60 s each on 4 vCPUs (AMD EPYC).", "PBE0 single points without and with spin–orbit coupling, in the DFT code, 4 runs (4 to 13 atoms): 4 to 14 s each on 4 vCPUs (AMD EPYC).", "CCSD(T) in a triple-zeta basis, and MP2 in a quadruple-zeta one, in the DFT code, 2 runs (13 atoms): 91 to 101 s each on 16 vCPUs (AMD EPYC).", "CCSD(T) in a triple-zeta basis, and MP2 in a quadruple-zeta one, in the DFT code, 2 runs (4 to 9 atoms): 7 to 13 s each on 8 vCPUs (AMD EPYC).", "search for the saddle point, with the learned potential OrbMol-v2 (13 atoms): 239 s on 4 vCPUs (AMD EPYC).", "PBE0-D3(BJ) saddle search and vibrations, in the DFT code (13 atoms): 120 s on 8 vCPUs (AMD EPYC)."]}